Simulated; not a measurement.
{"formula": "Sr2YSbO6", "space_group": "Fm-3m", "property": "electric field gradients and quadrupole couplings", "method": {"name": "r²SCAN", "program": "dft", "known_error": "In our tests on 74 crystals, 83 quadrupole couplings of various elements lay typically 10% from the measured ones, and within 25% four times in five, though small ones can be far off."}, "notes": ["The gradients are for atoms at rest. Vzz is the tensor's principal value of largest size. A coupling is the size of eQVzz/h, for the isotope's tabulated quadrupole moment Q (Stone, IAEA, INDC(NDS)-0833, 2021).", "Spin–orbit coupling is left out, which can move the gradients at and beside Sb. In our tests it moved some heavy elements' by next to nothing, and Bi's in Bi₂Se₃ by over half.", "The remaining notes are on the crystal's structure and ground state.", "A real form can lie above another if it is made at high pressure or temperature. DFT can also misrank two forms, as r²SCAN puts rutile above anatase, and hcp Co above bcc.", "The gap in r²SCAN is typically 20 to 30% too narrow, by our tests."], "caution": "The crystal's structure or ground state is in some doubt; see the notes after the results.", "structure": {"cell": {"a": 8.308}, "sites": [["Sr", "8c", 0.25, 0.25, 0.25], ["Y", "4a", 0, 0, 0], ["Sb", "4b", 0.5, 0.5, 0.5], ["O", "24e", 0.2632, 0, 0]], "relaxed_in": "r²SCAN", "starting_structure": "a calculated one from the Materials Project"}, "values": {"sites": {"Sr": {"Vzz_1e21_V_per_m2": 0.0}, "Y": {"Vzz_1e21_V_per_m2": 0.0}, "Sb": {"Vzz_1e21_V_per_m2": 0.0}, "O": {"Vzz_1e21_V_per_m2": 5.21, "asymmetry": 0.0, "Vzz_axis": "along ⟨100⟩ (along its bonds to Sb and Y)", "isotope": "17O", "quadrupole_coupling_size_MHz": 3.23, "highest_NQR_line_MHz": 0.968}}}, "ground_state": {"method": "r²SCAN", "program": "dft", "energy_above_hull_meV_per_atom": 48, "magnetic_order": "none"}, "notes_on_the_results": {"notes": ["Among the atoms of O, Vzz lies along 3 different directions.", "By Löwdin's projections, O's p orbital along the axis of Vzz holds 1.57 electrons, and the two across it 1.75 each on average. These counts move charge from anions to cations, so they compare only between sites with like neighbours, and to about 0.03 electron. In our tests an imbalance of under 0.2 electron followed the gradient poorly.", "The remaining notes are on the crystal's structure and ground state.", "The crystal lies 48 meV per atom above another structure of this formula, one from the Materials Project in space group P2_1/c."]}, "run_times": {"this_property": ["r²SCAN single point with electric field gradients (10 atoms, 7×7×7 k-mesh): 5 s on 4 vCPUs (AMD EPYC).", "r²SCAN single point (10 atoms, 7×7×7 k-mesh): 6 s on 4 vCPUs (AMD EPYC).", "Together these used 44 vCPU-seconds."]}}